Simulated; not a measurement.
{"material": "Fd-3m ScNi₂(110) on P6₃/mmc MnSb(10-10)", "family": "joints between two conductors", "design": {"substrate": "MnSb", "film": "ScNi2", "fit": 1}, "method": "One abrupt interface between two stoichiometric slabs in vacuum, at 0 K, with the film strained to the substrate. Indices are on the axes of each space group's standard setting. Each crystal was relaxed beforehand in r²SCAN+rVV10 in VASP. The learned potential PET-MAD ranked its faces and endings, and with D3 chose the arrangement, and but for magnetic metals and some other magnets set the film's thinning and inner displacements and each slab's far face, which DFT holds as they are. r²SCAN+rVV10 in our DFT code (PAW, 480 eV, dipole correction) relaxed up to 6 Å on each side of the interface, and the same atoms of each slab alone, for up to three pairs of endings. The values are those of the pair with the highest work of separation less the cost of its two cuts, which is the potential's less what the bare slabs gain in DFT.", "check_against_measurements": {"summary": "The works were compared with published values for 30 pairs. The 6 pairs of solid elements, whose values rest on estimated surface energies, were 0.27 J/m² off (root mean square), but the 24 of a metal on a carbide, nitride or boride, mostly measured as liquid drops and then raised by 28% (the median by which the solid metals' calculated surface energies exceed their liquids' measured surface tensions), were 1.3 J/m² too high on average, and their differences hardly beat predicting none (1.15 against 1.26 J/m²). The work functions of 41 faces, nearly all of elements, were 0.31 eV off, and 0.11 eV too low on average. Works between other compounds, and the distance, are unchecked. About a fifth of the library was added after this comparison: most of its magnets, ordered alloys and semimetals, every crystal of over 24 atoms, and those with Pr, Nd or a noble gas.", "properties": {"work of separation": {"bar": "missed, with an error in a change of 1.18 J/m², against a bar of 0.45 and 1.44 for predicting no change", "least_change_taken_as_resolved": "1.45 J/m²"}, "contact potential": {"bar": "missed, with an error in a change of 0.41 eV, against a bar of 0.30 and 0.82 for predicting no change", "least_change_taken_as_resolved": "0.45 eV"}}}, "warnings": ["r²SCAN often makes a magnetic metal's moments too large, as it may MnSb's.", "Nothing tests how far the two crystals would react in time, or whether this interface could be grown. Other faces, endings or oxygen contents can give very different values."], "caution": "Some of these results are doubtful; see the notes after them.", "substrate": {"formula": "MnSb", "space_group": "P6_3/mmc", "lattice_lengths_A": [4.125, 4.125, 5.763], "face": "(10-10)", "cells_in_the_ending": 1, "outer_planes_before_relaxing": "Sb, Mn₂ at 1.2 Å, Sb at 2.4 Å", "on_the_relaxed_bare_face": "each element's outermost atom lies at a depth of 0.0 Å for Sb and 1.2 Å for Mn", "bare_work_function_eV": 4.68}, "film": {"formula": "ScNi2", "space_group": "Fd-3m", "lattice_lengths_A": [6.838, 6.838, 6.838], "face": "(110)", "cells_in_the_ending": 1, "outer_planes_before_relaxing": "Ni, Sc₂Ni₂ at 1.2 Å, Ni₂ at 2.4 Å (the cut goes through a plane of Ni₂, and leaves it partly filled, with Ni)", "on_the_relaxed_bare_face": "each element's outermost atom lies at a depth of 0.0 Å for Ni and 1.0 Å for Sc", "note": "The lattice lengths are the unstrained crystal's, and the bare levels the strained film's.", "bare_work_function_eV": 4.08}, "fit": "2 cells of ScNi₂(110) on 3 of MnSb(10-10), with [001] along [1-21-3], in 71.3 Å² and 108 atoms; the film is strained by +4.5% and +3.2% in the plane and −2.6% along its normal", "values": {"work_of_separation_J_per_m2": 2.7, "shortest_distance_across_A": 2.4, "contact_potential_eV": -0.6}, "standard_errors": {"work_of_separation_J_per_m2": 0.03, "contact_potential_eV": 0.06, "shortest_distance_across_A": 0.03}, "definitions": {"work_of_separation_J_per_m2": "The energy to part the interface into two relaxed slabs, with the film still strained.", "shortest_distance_across_A": "The shortest distance between an atom of the substrate and one of the film.", "contact_potential_eV": "The film's work function less the substrate's, on the bare faces that join.", "standard_errors": "Rough allowances for tied endings, a field in a slab, charge in r²SCAN's bands or a semimetal's gap on the k-mesh. They aren't statistical, and leave out the method's own error."}, "search": ["the learned potential PET-MAD, with D3's dispersion, relaxed 30 placings of 3 pairs of endings, and has a work of separation of 3.10 J/m² for this one", "MnSb ends, before relaxing and in one cell of its face, in Sb, Mn₂ at 1.2 Å, Sb at 2.4 Å", "ScNi₂ ends, before relaxing and in one cell of its face, in Ni, Sc₂Ni₂ at 1.2 Å, Ni₂ at 2.4 Å (the cut goes through a plane of Ni₂, and leaves it partly filled, with Ni)", "the potential has no spin, and was given V in place of Mn", "in the search, magnetic MnSb kept its bulk's structure throughout"], "other_endings": ["in the same DFT with ScNi₂ ending in Ni₂, Sc₂Ni₂ at 1.2 Å, Ni₂ at 2.4 Å, which ranks 0.05 J/m² behind: contact potential −0.48 eV and work of separation 2.64 J/m², with a bare work function of 4.19 eV for ScNi₂ and Ni–Mn nearest across (its joined cell's furthest atom, of Mn, moved 0.54 Å)", "in the same DFT with ScNi₂ ending in Sc₂Ni₂, Ni₂ at 1.2 Å, Sc₂Ni₂ at 2.4 Å, which ranks 0.44 J/m² behind: contact potential −0.94 eV and work of separation 2.25 J/m², with a bare work function of 3.73 eV for ScNi₂ and Ni–Sb nearest across (its joined cell's furthest atom, of Sb, moved 1.79 Å; less sure, for a rearranged joined cell)", "another pair of endings ties with the first, in this ranking or in the potential's alone, so its values could have come first"], "bonding": "shortest distance across 2.40 Å (Ni–Sb, the film's atom first); contacts within 1.17 times their covalent radii and 0.7 Å of both atoms' shortest: Ni–Sb 15.4 per nm² at 2.40–2.75 Å, Ni–Mn 16.8 per nm² at 2.55–3.03 Å, Sc–Sb 5.6 per nm² at 2.81–3.13 Å, Sc–Mn 5.6 per nm² at 2.94–3.31 Å", "magnetism": ["bulk MnSb is ferromagnetic, with 3.8 µB on Mn and 3.7 µB for each formula unit, which came lowest from 6 collinear starts in VASP's r²SCAN before it was relaxed, by 80 meV for each magnetic atom; longer and non-collinear orders weren't tried, and the real crystal's may differ", "in our DFT code's spheres, which differ from VASP's, its magnetic atoms nearest the interface have 3.7 to 4.0 µB on Mn, against 4.0 µB on Mn at the bare face; inside the slab they have 3.8 µB on Mn", "with spins started as in the bulk, the joined cell has 91.0 µB, and its parts 89.6"], "moments_of_the_structures_atoms_bohr_magnetons": [-0.22, 4.02, 4.02, -0.16, -0.17, 3.81, 3.81, -0.18, -0.17, 3.84, 3.84, -0.18, -0.15, 3.96, 3.99, -0.07, -0.23, 4.02, 4.01, -0.17, -0.17, 3.81, 3.8, -0.15, -0.16, 3.84, 3.79, -0.14, -0.16, 3.73, 3.97, -0.03, -0.23, 4.01, 4.01, -0.17, -0.17, 3.81, 3.82, -0.15, -0.17, 3.63, 3.64, -0.15, -0.1, 4.04, 3.8, -0.03, 0.01, -0.01, -0.0, 0.01, 0.01, 0.01, 0.01, -0.0, -0.0, 0.01, 0.02, 0.01, 0.02, -0.0, -0.0, -0.0, -0.01, 0.05, 0.02, -0.01, -0.0, 0.01, 0.03, -0.01, 0.13, -0.05, -0.03, 0.1, 0.09, 0.2, -0.04, -0.0, -0.0, -0.0, 0.01, -0.0, -0.03, -0.0, -0.0, 0.01, 0.01, 0.0, 0.0, -0.0, -0.0, -0.01, -0.0, 0.0, 0.04, -0.0, -0.03, 0.01, 0.0, 0.05, 0.05, -0.03, -0.07, 0.21, 0.26, 0.46], "structure": {"cell_A": [[4.125, 5.763, 0.0], [-8.249, 5.763, 0.0], [0.0, 0.0, 38.4]], "symbols": "Sb Mn Mn Sb Sb Mn Mn Sb Sb Mn Mn Sb Sb Mn Mn Sb Sb Mn Mn Sb Sb Mn Mn Sb Sb Mn Mn Sb Sb Mn Mn Sb Sb Mn Mn Sb Sb Mn Mn Sb Sb Mn Mn Sb Sb Mn Mn Sb Ni Sc Sc Ni Ni Ni Ni Sc Sc Ni Ni Ni Ni Sc Sc Ni Ni Ni Ni Sc Sc Ni Ni Ni Ni Sc Sc Ni Ni Ni Ni Sc Sc Ni Ni Ni Ni Sc Sc Ni Ni Ni Ni Sc Sc Ni Ni Ni Ni Sc Sc Ni Ni Ni Ni Sc Sc Ni Ni Ni", "substrate_atoms": 48, "positions_from_the_learned_potential_A": [[-4.12, 7.2, 6.67], [-2.06, 5.76, 7.86], [-2.06, 8.64, 7.86], [-4.12, 4.32, 9.05], [-2.06, 7.2, 10.24], [-0.0, 5.76, 11.43], [-0.0, 8.64, 11.43], [-2.06, 10.09, 12.62], [-4.12, 7.2, 13.81], [-2.06, 5.76, 15.0], [-2.06, 8.64, 15.0], [-4.12, 4.32, 16.19], [-2.06, 7.2, 17.38], [-4.12, 5.76, 18.57], [-4.12, 8.64, 18.57], [-2.06, 10.09, 19.76], [0.0, 1.44, 6.67], [-6.19, 5.76, 7.86], [2.06, 2.88, 7.86], [-4.12, 10.09, 9.05], [-6.19, 7.2, 10.24], [-4.12, 5.76, 11.43], [-4.12, 8.64, 11.43], [2.06, 4.32, 12.62], [0.0, 1.44, 13.81], [-6.19, 5.76, 15.0], [2.06, 2.88, 15.0], [-4.12, 10.09, 16.19], [-6.19, 7.2, 17.38], [0.0, 0.0, 18.57], [-0.0, 2.88, 18.57], [2.06, 4.32, 19.76], [0.0, 7.2, 6.67], [2.06, 5.76, 7.86], [-2.06, 2.88, 7.86], [-0.0, 4.32, 9.05], [-2.06, 1.44, 10.24], [4.12, 5.76, 11.43], [-0.0, 2.88, 11.43], [-2.06, 4.32, 12.62], [0.0, 7.2, 13.81], [2.06, 5.76, 15.0], [-2.06, 2.88, 15.0], [-0.0, 4.32, 16.19], [-2.06, 1.44, 17.38], [-0.0, 5.76, 18.57], [-4.12, 2.88, 18.57], [-2.06, 4.32, 19.76], [2.19, 5.93, 31.73], [-0.5, 2.19, 30.74], [-3.66, 10.71, 30.8], [2.1, 3.64, 30.54], [0.03, 5.08, 30.53], [-6.23, 7.13, 29.76], [2.11, 5.81, 29.53], [-4.65, 9.36, 28.37], [0.57, 3.65, 28.39], [-2.04, 2.2, 28.44], [0.03, 0.75, 28.44], [2.1, 5.82, 27.22], [-6.16, 7.24, 27.3], [-0.52, 2.16, 26.09], [-3.56, 10.86, 26.09], [2.09, 3.63, 26.09], [0.02, 5.07, 26.09], [-6.19, 7.19, 24.96], [2.07, 5.78, 24.86], [-4.6, 9.35, 23.89], [0.55, 3.71, 23.89], [-2.07, 2.19, 23.77], [0.0, 0.8, 23.77], [2.02, 5.95, 22.45], [-6.1, 7.12, 22.65], [-0.42, 2.39, 21.49], [-3.9, 10.97, 21.56], [2.12, 3.48, 21.95], [0.08, 5.08, 21.33], [2.23, 6.83, 19.85], [-1.93, 8.81, 31.73], [-4.63, 5.07, 30.74], [0.46, 7.83, 30.8], [-2.02, 6.52, 30.54], [-4.09, 7.96, 30.53], [-2.11, 4.25, 29.76], [-2.02, 8.7, 29.53], [-0.52, 6.47, 28.37], [-3.55, 6.53, 28.39], [-6.17, 5.08, 28.44], [-4.09, 3.63, 28.44], [-2.03, 8.7, 27.22], [-2.04, 4.36, 27.3], [-4.64, 5.05, 26.09], [0.57, 7.98, 26.09], [-2.04, 6.51, 26.09], [-4.1, 7.95, 26.09], [-2.06, 4.35, 24.91], [-2.03, 8.63, 24.84], [-0.5, 6.52, 23.76], [-3.47, 6.6, 23.86], [-6.21, 5.03, 23.78], [-4.12, 3.65, 23.71], [-2.08, 8.79, 22.35], [-2.03, 4.24, 22.52], [-4.44, 5.35, 21.55], [0.36, 7.95, 21.34], [-1.99, 6.41, 21.67], [-4.13, 7.92, 21.26], [-2.13, 7.6, 19.77]], "relaxed_positions_A": [[-4.12, 7.2, 6.67], [-2.06, 5.76, 7.86], [-2.06, 8.64, 7.86], [-4.12, 4.32, 9.05], [-2.06, 7.2, 10.24], [0.0, 5.76, 11.43], [0.0, 8.64, 11.43], [-2.06, 10.09, 12.62], [-4.12, 7.2, 13.81], [-2.06, 5.76, 15.02], [-2.03, 8.65, 15.03], [-4.09, 4.33, 16.26], [-2.09, 7.21, 17.44], [-3.62, 5.92, 19.31], [-4.18, 8.66, 18.76], [-2.01, 10.43, 19.42], [0.0, 1.44, 6.67], [-6.19, 5.76, 7.86], [2.06, 2.88, 7.86], [-4.12, 10.09, 9.05], [-6.19, 7.2, 10.24], [-4.12, 5.76, 11.43], [-4.12, 8.64, 11.43], [2.06, 4.32, 12.62], [0.0, 1.44, 13.81], [-6.17, 5.75, 15.05], [2.02, 2.88, 14.98], [-4.16, 10.01, 16.15], [-6.09, 7.21, 17.41], [-0.06, 0.05, 18.35], [0.14, 2.85, 18.61], [2.09, 4.56, 19.99], [0.0, 7.2, 6.67], [2.06, 5.76, 7.86], [-2.06, 2.88, 7.86], [0.0, 4.32, 9.05], [-2.06, 1.44, 10.24], [4.12, 5.76, 11.43], [0.0, 2.88, 11.43], [-2.06, 4.32, 12.62], [0.0, 7.2, 13.81], [2.05, 5.71, 14.92], [-2.05, 2.94, 14.92], [-0.0, 4.36, 16.28], [-2.11, 1.45, 17.07], [-0.34, 5.73, 18.99], [-4.14, 2.79, 18.61], [-2.02, 3.64, 20.12], [2.23, 5.0, 31.81], [-0.47, 1.26, 30.81], [-3.62, 9.79, 30.87], [2.14, 2.71, 30.62], [0.07, 4.15, 30.61], [-6.2, 6.21, 29.84], [2.14, 4.89, 29.6], [-4.61, 8.43, 28.44], [0.61, 2.73, 28.47], [-2.01, 1.27, 28.51], [0.07, -0.18, 28.51], [2.13, 4.89, 27.29], [-6.13, 6.31, 27.38], [-0.48, 1.24, 26.16], [-3.52, 9.94, 26.16], [2.13, 2.71, 26.16], [0.06, 4.14, 26.16], [-6.16, 6.28, 25.01], [2.11, 4.87, 24.94], [-4.71, 8.41, 23.95], [0.56, 2.73, 23.83], [-1.98, 1.28, 23.8], [0.06, -0.18, 23.8], [2.16, 4.91, 22.58], [-6.1, 6.25, 22.62], [-0.35, 1.24, 21.46], [-3.59, 9.67, 21.65], [2.13, 2.62, 21.65], [0.07, 4.16, 21.55], [2.1, 7.01, 19.46], [-1.89, 7.89, 31.81], [-4.59, 4.15, 30.81], [0.5, 6.91, 30.87], [-1.99, 5.59, 30.62], [-4.06, 7.03, 30.61], [-2.07, 3.33, 29.84], [-1.98, 7.77, 29.6], [-0.49, 5.55, 28.44], [-3.52, 5.61, 28.47], [-6.13, 4.16, 28.51], [-4.06, 2.71, 28.51], [-1.99, 7.77, 27.29], [-2.0, 3.43, 27.38], [-4.61, 4.12, 26.16], [0.6, 7.05, 26.16], [-2.0, 5.59, 26.16], [-4.07, 7.02, 26.16], [-2.0, 3.42, 25.01], [-2.01, 7.74, 24.96], [-0.46, 5.55, 23.85], [-3.45, 5.69, 23.88], [-6.14, 4.13, 23.87], [-4.05, 2.7, 23.87], [-1.95, 7.79, 22.6], [-2.03, 3.46, 22.66], [-4.57, 4.19, 21.7], [0.49, 7.02, 21.5], [-1.98, 5.73, 21.48], [-4.08, 7.07, 21.54], [-2.0, 7.83, 20.12]], "largest_force_eV_per_A": 0.045}, "notes_on_the_results": {"warnings": ["The joined cell has rearranged, moving an atom of Ni in ScNi₂ by 2.3 Å, and another search could end elsewhere.", "The crystals have begun to react or mix, and the values include that. These atoms have lost at least half of their shortest bonds to their own crystal, and are bonded to the other: 1 Ni of ScNi₂ (from Ni to Sb)."]}, "run_times": ["structure search with the learned potential PET-MAD and D3 (108 atoms): 173 s on 16 vCPUs (AMD EPYC).", "r²SCAN+rVV10 relaxation of a slab in our DFT code, 9 runs (48 to 108 atoms): 41 to 2,207 s each on 16 vCPUs (AMD EPYC).", "r²SCAN+rVV10 single point of a slab in our DFT code, 3 runs (108 atoms): 644 to 901 s each on 60 vCPUs (AMD EPYC, Intel Xeon).", "r²SCAN+rVV10 single point of a slab in our DFT code, 4 runs (48 to 60 atoms): 95 to 156 s each on 16 vCPUs (AMD EPYC)."]}